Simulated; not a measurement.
{"formula": "Sc3Fe2Si4", "space_group": "C2/m", "property": "electric field gradients and quadrupole couplings", "method": {"name": "r²SCAN", "program": "dft", "known_error": "In our tests on 74 crystals, none a known magnet or with a U, 83 quadrupole couplings lay typically 10% from the measured ones, but small ones can be far off, and in four salts with nearly degenerate d orbitals Fe's Mössbauer splittings were mostly 1.6 to 3 times too large."}, "notes": ["The gradients are for atoms at rest. Vzz is the tensor's principal value of largest size. A coupling is the size of eQVzz/h, for the isotope's tabulated quadrupole moment Q (Stone, IAEA, INDC(NDS)-0833, 2021). A site's number counts its element's sites in the structure's order.", "The gradients are those of the magnetic state, whose order, uneven filling of the orbitals or slight distortion can give a site a gradient or an asymmetry that the structure's symmetry forbids. Where it makes a site's atoms differ, the largest is given. An NQR line leaves out the hyperfine field of that order, which would split it.", "The remaining notes are on the crystal's structure and ground state.", "r²SCAN puts the magnetic metals Cr, Fe and Co too low in energy beside many of their compounds, so one that has been made can seem unstable, most of all where that element is among its competing phases.", "r²SCAN can give a metal moments that are too large, or that the real one lacks, and can choose the wrong order."], "caution": "Some of these results are doubtful; see the notes after them.", "structure": {"cell": {"a": 9.889, "b": 3.973, "c": 7.594, "beta": 108.58}, "sites": [["Sc", "2a", 0, 0, 0], ["Sc", "4i", 0.3733, 0, 0.3092], ["Fe", "4i", 0.3201, 0, 0.6471], ["Si", "4i", 0.0948, 0, 0.4118], ["Si", "4i", 0.2816, 0, 0.9258]], "relaxed_in": "r²SCAN", "starting_structure": "a calculated one from the Alexandria database"}, "values": {"sites": {"Sc1": {"Vzz_1e21_V_per_m2": 0.45, "asymmetry": 0.53, "Vzz_axis": "at 43° to its shortest bond (to Si)", "isotope": "45Sc", "quadrupole_coupling_size_MHz": 2.4, "highest_NQR_line_MHz": 0.499}, "Sc2": {"Vzz_1e21_V_per_m2": -1.27, "asymmetry": 0.84, "Vzz_axis": "at 55° to its shortest bond (to Si)", "isotope": "45Sc", "quadrupole_coupling_size_MHz": 6.78, "highest_NQR_line_MHz": 1.34}, "Fe": {"Vzz_1e21_V_per_m2": 3.8, "asymmetry": 0.33}, "Si1": {"Vzz_1e21_V_per_m2": -4.18, "asymmetry": 0.63}, "Si2": {"Vzz_1e21_V_per_m2": -3.45, "asymmetry": 0.64}}}, "ground_state": {"method": "r²SCAN", "program": "dft", "energy_above_hull_meV_per_atom": 50, "magnetic_order": "antiferromagnetic"}, "notes_on_the_results": {"notes": ["At Fe, Si1 and Si2, a coarser mesh of k-points may change the gradient by up to a quarter, or by 0.04 × 10²¹ V/m² where it is small.", "Where the asymmetry is near 1, Vzz's sign and axis say little.", "The remaining notes are on the crystal's structure and ground state.", "In its magnetic order, a distortion shifts atoms by up to 0.02 Å, which is averaged out in the structure that is given."]}, "run_times": {"this_property": ["r²SCAN single point with electric field gradients, 2 runs (18 atoms, spin-polarised): 72 s (384 k-points) and 1.8 min (672 k-points) on 16 vCPUs (AMD EPYC)."]}}